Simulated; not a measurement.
{"formula": "LaIn2Ga2", "space_group": "I4/mmm", "property": "plasma frequency and Fermi velocity", "method": {"name": "r²SCAN", "program": "The DFT code and BoltzTraP2 26.3.1", "known_error": "In our tests on 28 metals, its plasma frequencies missed the measured ones by 13% in the median and were mostly too high, most of all in the magnets Fe and FeSn, at 1.7 and 2.6 times the measured."}, "notes": ["BoltzTraP2 interpolated the bands from 444 irreducible k-points. The sums over the Fermi surface are at 300 K, without spin–orbit coupling. The plasma frequency is Drude's, unscreened. All electrons are taken to have one mean free path λ, which isn't calculated. Correlations that make electrons heavier are left out."], "structure": {"cell": {"a": 4.477, "c": 11.83}, "sites": [["La", "2a", 0, 0, 0], ["In", "4d", 0, 0.5, 0.25], ["Ga", "4e", 0, 0, 0.3958]], "relaxed_in": "r²SCAN", "starting_structure": "a calculated one from the Alexandria database"}, "values": {"plasma_frequency_eV": 5.27, "rms_fermi_velocity_1e5_m_per_s": 7.86, "resistivity_times_mean_free_path_1e-16_ohm_m2": 14.9, "lowest_plasma_frequency_eV": 4.83, "highest_plasma_frequency_eV": 6.05, "resistivity_times_mean_free_path_along_best_axis_1e-16_ohm_m2": 11.2, "resistivity_times_mean_free_path_along_worst_axis_1e-16_ohm_m2": 17.7}, "ground_state": {"method": "r²SCAN", "program": "dft", "energy_above_hull_meV_per_atom": 53, "magnetic_order": "none"}, "notes_on_the_results": {"notes": ["The plasma frequency is 4.83 eV in the ab plane and 6.05 along c, with a root mean square of 5.27. On their own k-mesh, these sums have 0.41 states per eV and atom at the Fermi level.", "The resistivity times λ is 17.7 × 10⁻¹⁶ Ω m² in the ab plane and 11.2 along c, with a harmonic mean of 14.9."]}, "run_times": {"this_property": ["r²SCAN single point with band energies, 4 runs (5 atoms, 400 k-points): from 9 s (bands at 87 k-points) to 17 s (bands at 320 k-points) on 4 vCPUs (AMD EPYC), summing to 52 s.", "r²SCAN single point with band energies (5 atoms, 400 k-points, bands at 444 k-points): 8 s on 16 vCPUs (AMD EPYC).", "BoltzTraP2, band interpolation and Boltzmann transport, 3 runs (5 atoms): from 9 s (3 bands, 87 irreducible k-points) to 20 s (4 bands, 444 irreducible k-points) on 4 vCPUs, summing to 39 s.", "Together these used 8.2 vCPU-minutes."]}}